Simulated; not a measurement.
{"formula": "Sc4C2SbS", "space_group": "P-6m2", "property": "plasma frequency and Fermi velocity", "method": {"name": "r²SCAN", "program": "The DFT code and BoltzTraP2 26.3.1", "known_error": "In our tests on 28 metals, its plasma frequencies missed the measured ones by 13% in the median and were mostly too high, most of all in the magnets Fe and FeSn, at 1.7 and 2.6 times the measured."}, "notes": ["BoltzTraP2 interpolated the bands from 15405 irreducible k-points. The sums over the Fermi surface are at 300 K, without spin–orbit coupling. The plasma frequency is Drude's, unscreened. All electrons are taken to have one mean free path λ, which isn't calculated. Correlations that make electrons heavier are left out."], "structure": {"cell": {"a": 3.436, "c": 13.053}, "sites": [["Sc", "2g", 0, 0, 0.366], ["Sc", "2h", "1/3", "2/3", 0.181], ["C", "2i", "2/3", "1/3", 0.2703], ["Sb", "1a", 0, 0, 0], ["S", "1d", "1/3", "2/3", 0.5]], "relaxed_in": "r²SCAN", "starting_structure": "a calculated one from the Open Quantum Materials Database"}, "values": {"plasma_frequency_eV": 3.36, "rms_fermi_velocity_1e5_m_per_s": 6.94, "resistivity_times_mean_free_path_1e-16_ohm_m2": 35.7, "lowest_plasma_frequency_eV": 0.75, "highest_plasma_frequency_eV": 4.08, "resistivity_times_mean_free_path_along_best_axis_1e-16_ohm_m2": 24.9, "resistivity_times_mean_free_path_along_worst_axis_1e-16_ohm_m2": 278}, "ground_state": {"method": "r²SCAN", "program": "dft", "energy_above_hull_meV_per_atom": 1, "magnetic_order": "none"}, "notes_on_the_results": {"notes": ["The plasma frequency is 4.08 eV in the ab plane and 0.75 along c, with a root mean square of 3.36. On their own k-mesh, these sums have 0.15 states per eV and atom at the Fermi level.", "The resistivity times λ is 24.9 × 10⁻¹⁶ Ω m² in the ab plane and 278 along c, with a harmonic mean of 35.7."]}, "run_times": {"this_property": ["r²SCAN single point with band energies, 2 runs (8 atoms, 432 k-points): 21 s (bands at 72 k-points) and 29 s (bands at 120 k-points) on 4 vCPUs (AMD EPYC).", "r²SCAN single point with band energies, 18 runs (8 atoms, 432 k-points): from 13 s (bands at 320 k-points) to 47 s (bands at 2,568 k-points) on 16 vCPUs, summing to 8.2 min.", "BoltzTraP2, band interpolation and Boltzmann transport, 5 runs (8 atoms, 3 bands): from 8 s (120 irreducible k-points) to 51 s (2,088 irreducible k-points) on 4 vCPUs (AMD EPYC), summing to 89 s.", "BoltzTraP2, band interpolation and Boltzmann transport, 2 runs (8 atoms, 3 bands): 2.9 min (5,720 irreducible k-points) and 29 min (15,405 irreducible k-points) on 32 vCPUs (Intel Xeon).", "Together these used 20 vCPU-hours."]}}